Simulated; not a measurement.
{"formula": "CsLiSO4", "space_group": "Pnma", "property": "the elastic constants, and the bulk, shear and Young's moduli", "method": {"name": "small strains, starting from the crystal as relaxed in r²SCAN+D4", "program": "our DFT code", "run_in": "r²SCAN+D4", "as_run": ["Our DFT code strained the relaxed crystal, in r²SCAN+D4."], "in_general": "The cell is strained slightly along each independent direction, its atoms are relaxed, and the elastic constants are read from the stresses, in the ground state's own method and magnetic order. The moduli are Hill's means for a dense polycrystal at 0 K. They say how a perfect crystal gives at first, and nothing of when it yields or breaks. Our DFT code, VASP or ABINIT gives the forces and stresses, and our own scripts fit the constants to them. Outside our DFT code they also relax the atoms, and they correct VASP's stress for its cutoff."}, "notes": ["Our DFT code strained the relaxed crystal, in r²SCAN+D4."], "caution": "Some of these results are doubtful; see the notes after them.", "structure": {"cell": {"a": 8.577, "b": 5.437, "c": 9.543}, "sites": [["Cs", "4c", 0.0031, 0.25, 0.2197], ["Li", "4c", 0.319, 0.25, 0.9174], ["S", "4c", 0.2102, 0.25, 0.5793], ["O", "4c", 0.0388, 0.25, 0.5759], ["O", "4c", 0.265, 0.25, 0.726], ["O", "8d", 0.2288, 0.5284, 0.0072]], "relaxed_in": "r²SCAN+D4", "starting_structure": "a measured one from the Crystallography Open Database"}, "values": {"bulk_modulus_in_GPa": null, "shear_modulus_in_GPa": null, "Young's_modulus_in_GPa": null}, "notes_on_the_results": {"notes": ["Stiffness: a strain of about 1% moves atoms by up to 0.27 Å, too far for the stresses to be taken as linear in it, so there are no reliable elastic constants. The crystal is very soft along that motion, or unstable. Atoms of the site O2 move furthest, one of them roughly along b, under the strain ε₁ = +1%, ε₄ = +1.5% (x along a and y in the plane of a and b).", "A linear fit to the stresses all the same gives, in GPa, C₁₁ = 29.5, C₁₂ = 17.1, C₁₃ = 24.0, C₂₂ = 71.8, C₂₃ = 31.4, C₃₃ = 77.1, C₄₄ = 11.9, C₅₅ = 16.7, C₆₆ = 12.1 (atoms relaxed under strains of about 1%, x along a and y in the plane of a and b). Hill's mean of those gives a bulk modulus of 31.6 GPa and a shear modulus of 14.4 GPa. These numbers may be far off, and don't count as results."]}, "run_times": {"this_calculation": ["Our DFT code, r²SCAN+D4 relaxation in a fixed cell for the elastic constants, 7 runs (28 atoms, 54 k-points): from 54 s (3 steps) to 5.5 min (21 steps) on 16 vCPUs, summing to 18 min."]}}